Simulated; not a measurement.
{"formula": "V3O3(PO4)2", "space_group": "P2_1/c", "property": "relaxed structure and formation energy", "method": {"name": "r²SCAN+U (U = 1 eV on V)", "program": "dft", "known_error": "On oxides and halides with a U in our tests, it missed measured formation enthalpies by 0.03 eV per atom and volumes by 1% on average. Its competing phases and elements may have used any of our builds. Put on one zero, their energies agreed within 0.13 meV per atom in nine of ten, but about one magnetic run in fifty ended in another state."}, "notes": ["A learned potential took the relaxation's first steps, and DFT finished it. No distortion of lower symmetry was looked for, except any that an order of spins or orbitals brings, so the crystal may be unstable against one.", "The hull is built from a list of measured and predicted phases of these elements, in the same method. Most of those were relaxed by a learned potential and then loosely by DFT, which in a few left the potential's cell as it was.", "The energies of the metals with a U, and of O₂, F₂ and Cl₂, each have a shift that is fitted to measured formation enthalpies.", "A label such as V1 counts that element's sites, in the structure's order.", "The formation energy is relative to V's fitted energy, black P (measured enthalpies usually start from red P or else from white P, which lies higher) and O₂'s fitted energy.", "In our tests on six oxides and oxyhalides of Ti or V with one d electron, the gap in r²SCAN with a U was 0.1 to 0.7 eV too narrow in three, but about 0.8 too wide in the three whose measured gaps are only 0.1 to 0.2 eV.", "r²SCAN+U can choose the wrong magnetic order, or give one to a crystal that really has none.", "A U can give moments to a compound with one d electron that really has none, as it does the metal SrVO₃, and VO₂, whose ions really pair."], "caution": "Some of these results are doubtful; see the notes after them.", "structure": {"cell": {"a": 11.947, "b": 6.722, "c": 9.965, "beta": 91.72}, "sites": [["V", "4e", 0.1688, 0.1922, 0.2291], ["V", "4e", 0.2493, 0.6711, 0.1331], ["V", "4e", 0.3287, 0.2033, 0.022], ["P", "4e", 0.0844, 0.7113, 0.8772], ["P", "4e", 0.4128, 0.713, 0.3892], ["O", "4e", 0.04, 0.2269, 0.1251], ["O", "4e", 0.088, 0.0024, 0.3306], ["O", "4e", 0.1239, 0.7285, 0.0261], ["O", "4e", 0.1541, 0.6509, 0.2907], ["O", "4e", 0.2475, 0.2444, 0.3791], ["O", "4e", 0.2497, 0.1025, 0.6324], ["O", "4e", 0.2532, 0.0275, 0.1289], ["O", "4e", 0.3397, 0.6544, 0.9753], ["O", "4e", 0.3737, 0.7331, 0.2401], ["O", "4e", 0.4072, 0.0045, 0.9277], ["O", "4e", 0.4652, 0.2124, 0.6013]], "relaxed_in": "r²SCAN+U (U = 1 eV on V)", "before_relaxation": {"source": "a calculated one from the Alexandria database", "space_group": "P2_1/c", "cell": {"a": 12.173, "b": 6.779, "c": 10.165, "beta": 91.79}, "sites": [["V", "4e", 0.1687, 0.1958, 0.2284], ["V", "4e", 0.2493, 0.6795, 0.1314], ["V", "4e", 0.3296, 0.2056, 0.0225], ["P", "4e", 0.084, 0.7072, 0.8734], ["P", "4e", 0.4134, 0.7095, 0.3896], ["O", "4e", 0.0389, 0.231, 0.126], ["O", "4e", 0.0867, 0.0075, 0.3297], ["O", "4e", 0.1261, 0.7283, 0.019], ["O", "4e", 0.1513, 0.6571, 0.2844], ["O", "4e", 0.249, 0.2436, 0.3775], ["O", "4e", 0.2495, 0.1006, 0.6305], ["O", "4e", 0.2525, 0.0258, 0.1274], ["O", "4e", 0.3441, 0.6586, 0.9787], ["O", "4e", 0.3719, 0.7332, 0.2437], ["O", "4e", 0.4085, 0.0083, 0.9265], ["O", "4e", 0.4655, 0.2166, 0.6048]]}}, "values": {"formation_energy_eV_per_atom": -2.439, "energy_above_hull_meV_per_atom": 39, "band_gap_eV": 0.81, "gap_is_direct": true, "least_direct_gap_eV": 0.81, "density_g_per_cm3": 3.24, "volume_Å3_per_atom": 12.5, "magnetic_order": "ferromagnetic", "kind_of_order_is_decided_in_this_method": false, "net_moment_μB_per_formula_unit": 3.0, "dimensions_of_bonding": 3, "is_polar": false, "nearest_neighbours_Å": {"P–O": 1.51, "V–O": 1.73}, "neighbours": {"V1 and V3": "5 O at 1.73 to 1.97 Å", "V2": "6 O (5 at 1.84 to 1.97 and 1 at 2.40 Å) [VO₆ octahedron, uneven bonds, angles 77 to 103°]", "P1 and P2": "4 O at 1.51 to 1.55 Å", "O1, O2, O3, O4, O8, O9, O10 and O11": "1 P at 1.51 to 1.55 Å and 1 V at 1.84 to 1.97 Å (P–O–V 137 to 146°)", "O5": "2 V at 1.73 and 1.78 Å (178° apart)", "O6": "3 V (1 at 1.84, 1 at 1.96 and 1 at 1.97 Å)", "O7": "3 V (1 at 1.82, 1 at 1.85 and 1 at 2.40 Å, the nearest two 102° apart)"}, "shortest_distances_of_other_pairs_Å": {"V–V": 2.86}, "lowest_mixture_of_other_formulas": [{"formula": "V4O5(PO4)2", "space_group": "P1", "share_of_atoms": 0.594, "formation_energy_eV_per_atom": -2.478, "structure_is_from": "the Materials Project"}, {"formula": "VO(PO4)", "space_group": "P4/n", "share_of_atoms": 0.219, "formation_energy_eV_per_atom": -2.397, "structure_is_from": "the Materials Project"}, {"formula": "VPO4", "space_group": "Cmcm", "share_of_atoms": 0.188, "formation_energy_eV_per_atom": -2.574, "structure_is_from": "the Materials Project"}], "energy_above_that_mixture_meV_per_atom": 39}, "notes_on_the_results": {"notes": ["Through their 5 O, V1 and V3 each share an edge with 1 V, and corners with 3 V (V–O–V 126 to 178°) and 2 P. Through its 6 O, V2 shares corners with 4 V (V–O–V 126 to 135°) and 4 P. Through its 4 O, each P shares corners with 4 V.", "No other structure of this formula was found to lie lower.", "The magnetic order is undecided, since the lowest states are too close to rank with confidence.", "The gap depends on the order: in r²SCAN+U and on the same k-points, another state, with opposed spins and no net moment, has a gap that is 0.06 eV wider.", "Occupations of the d shells' natural orbitals, out of 1 for each spin, with U = 1 eV on V: V1, majority 0.97, 0.33, 0.29, 0.27, 0.23 and minority 0.28, 0.26, 0.22, 0.18, 0.10; V2, majority 0.98, 0.34, 0.28, 0.26, 0.21 and minority 0.29, 0.25, 0.20, 0.16, 0.09; V3, majority 0.97, 0.34, 0.30, 0.26, 0.23 and minority 0.28, 0.25, 0.23, 0.18, 0.10.", "The electrons with a U may settle in several states, and this is the lowest that a search found in this cell.", "The band gap is direct, at the zone-boundary point k = (0.5, 0, 0). Both edges of the gap belong to the majority spin. The valence bands are as high at Γ, to within 0.01 eV. Here k is in the reciprocal axes of the conventional cell."]}, "run_times": {"relaxation_and_ground_state": ["The learned potential PET-OMat, first guess at the structure, which DFT may not use (64 atoms): 20 s on 4 vCPUs (AMD EPYC).", "r²SCAN+U single point, 84 runs: from 16 s (64 atoms, 24 k-points, light settings) to 2.7 min (128 atoms, 12 k-points, spin-polarised, light settings) on 16 vCPUs, summing to 77 min.", "r²SCAN+U search for the lowest filling of the orbitals, 2 runs (64 atoms, 4 k-points, spin-polarised, light settings): 78 s to 2.1 min each on 16 vCPUs.", "r²SCAN+U relaxation, 2 runs (64 atoms, spin-polarised): 50 s (12 k-points, 8 steps) and 95 s (24 k-points, 9 steps) on 16 vCPUs (AMD EPYC).", "r²SCAN+U single point with band energies, 2 runs (64 atoms, 48 k-points, spin-polarised): 85 s (bands at 35 k-points) and 3.3 min (bands at 68 k-points) on 16 vCPUs.", "Together these used 23 vCPU-hours."]}}